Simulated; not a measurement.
{"formula": "GaGeTe", "space_group": "R-3m", "property": "a calculation that gave no result", "of": {"calculation": "the electrons' response", "settings": {"functional": "hse06"}}, "method": {"name": "the electrons' response in HSE06, for the crystal as relaxed in r²SCAN+rVV10", "program": "dft"}, "notes": ["The remaining notes are on the crystal's structure and ground state.", "Without spin–orbit coupling, a narrow gap in r²SCAN+rVV10 of a compound of Sb, Te, Hg or Tl can be too wide as well as too narrow."], "structure": {"cell": {"a": 4.05, "c": 35.077}, "sites": [["Ga", "6c", 0, 0, 0.2472], ["Ge", "6c", 0, 0, 0.178], ["Te", "6c", 0, 0, 0.3835]], "relaxed_in": "r²SCAN+rVV10", "starting_structure": "a calculated one from the Materials Project"}, "ground_state": {"method": "r²SCAN+rVV10", "program": "dft", "energy_above_hull_meV_per_atom": 0, "magnetic_order": "none"}, "notes_on_the_results": {"notes": ["It was stopped before it finished."]}, "run_times": {"this_calculation": ["HSE06 single point (6 atoms, 64 k-points): 61 s on 16 vCPUs (Intel Xeon).", "HSE06 DFPT permittivity and Born charges with their ground state (6 atoms, 64 k-points): 22 min on 16 vCPUs (Intel Xeon).", "HSE06 DFPT permittivity and Born charges with their ground state, unfinished (6 atoms, 196 k-points): 5.0 h on 16 vCPUs (AMD EPYC).", "Together these used 86 vCPU-hours."]}}